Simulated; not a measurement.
{"formula": "Na2ThF6", "space_group": "P321", "property": "effective masses", "method": {"name": "r²SCAN without spin–orbit coupling or phonons, as the bare bands' conductivity masses, averaged over each edge's carriers at 300 K", "program": "The DFT code and BoltzTraP2 26.3.1"}, "notes": ["A carrier's mass is the harmonic mean over directions.", "The distance to the next band is the least at one k-point, among the states within 0.1 eV of the edge.", "A density-of-states mass gives the effective density of states at 300 K, and can lie under the conductivity mass where a band isn't parabolic.", "Values are capped at 50 mₑ. A heavier mass is only rough, and the interpolation's noise can make it far too light.", "In reality an actinide's 5f bands are much changed by spin–orbit coupling and by correlation, which are left out, so the figures for any edge that is made of them are only a rough guide.", "Coordinates of k are in the reciprocal axes of the conventional cell.", "The remaining notes are on the crystal's structure and ground state.", "The gap of a halide in r²SCAN is typically 25 to 35% too narrow, by our tests.", "With spin–orbit coupling a gap in r²SCAN is usually too narrow, so it needn't be nearer the real one than the gap without."], "caution": "Some of these results are doubtful; see the notes after them.", "structure": {"cell": {"a": 5.946, "c": 3.838}, "sites": [["Na", "2d", "1/3", "2/3", 0.4111], ["Th", "1a", 0, 0, 0], ["F", "3e", 0.618, 0, 0], ["F", "3f", 0.2536, 0, 0.5]], "relaxed_in": "r²SCAN", "starting_structure": "a calculated one from the Materials Project"}, "values": {"electron_mass_mₑ": 22, "electron_masses_by_direction_mₑ": {"in the ab plane": "over 50", "along c": 8.4}, "electron_density_of_states_mass_mₑ": 20, "effective_density_of_conduction_states_at_300_K_per_cm3": 2.2e+21, "conduction_bottom_at": "A", "distance_to_the_next_conduction_band_eV": 0.23, "hole_mass_mₑ": 4.2, "hole_masses_by_direction_mₑ": {"in the ab plane": 5.0, "along c": 3.1}, "hole_density_of_states_mass_mₑ": 12, "effective_density_of_valence_states_at_300_K_per_cm3": 1e+21, "valence_top_at": "near k = (0.5, 0, 0.38)", "distance_to_the_next_valence_band_eV": 0.0}, "ground_state": {"method": "r²SCAN", "program": "dft", "energy_above_hull_meV_per_atom": 0, "magnetic_order": "none"}, "notes_on_the_results": {"notes": ["Electrons, whose edge lies at A: 130 mₑ in the ab plane and 8.37 along c, with a harmonic mean of 22.3. Their density-of-states mass, with all bands and valleys, is 19.6 mₑ. At the edge's own wavevector, the next band lies 0.32 eV higher. Among the states within 0.1 eV of the edge, that vertical distance falls to about 0.23 eV.", "HSE06 puts the conduction bottom at Γ, so the electrons' masses may differ from these."], "on_the_method": {"known_error": "We have no test on bands as narrow as its electrons' and holes', whose masses depend strongly on the functional, and whose real carriers often hop as small polarons."}}, "run_times": {"this_property": ["r²SCAN single point with band energies, 3 runs (9 atoms, 96 k-points): from 8 s (bands at 59 k-points) to 13 s (bands at 64 k-points) on 4 vCPUs (AMD EPYC), summing to 30 s.", "r²SCAN single point with band energies, 3 runs (9 atoms, 96 k-points): from 8 s (bands at 230 k-points) to 12 s (bands at 320 k-points) on 16 vCPUs (AMD EPYC), summing to 31 s.", "BoltzTraP2, band interpolation and Boltzmann transport (9 atoms, 13 bands, 313 irreducible k-points): 17 s on 4 vCPUs (AMD EPYC).", "Together these used 11 vCPU-minutes."]}}